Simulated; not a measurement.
{"material": "amorphous Sb₁₅Te₅₆S₂₀Se₉", "nominal_atomic_percent": {"S": 20.0, "Sb": 15.0, "Se": 9.0, "Te": 56.0}, "how_its_cells_were_made": "A learned potential (a NEP) cooled 6 melts of about 100 atoms (starting temperature 1200 K) at 0.7 K/ps, under 0.3 GPa, and another, PET-MAD, annealed them. VASP, in r²SCAN+rVV10 without spin, then relaxed each glass's atoms and volume at 0 K. The melts were cooled under a load, which was chosen to bring six trial glasses near their measured densities. So fast a quench leaves more disorder than a real glass has, and the composition may really crystallise or unmix.", "cell": "Number 6 of 6. One cell's values scatter about the glass's.", "atoms_in_the_cell": {"S": 20, "Sb": 16, "Se": 9, "Te": 57}, "structure": {"method": "A learned potential's quench, last relaxed in r²SCAN+rVV10 by our DFT code.", "cubic_cell_side_angstrom": 14.998, "positions_angstrom": {"S": [[11.73, 4.86, 14.88], [0.16, 1.61, 0.14], [11.59, 11.32, 2.12], [9.03, 6.28, 2.34], [4.54, 4.36, 9.82], [12.15, 1.73, 1.82], [1.26, 4.39, 5.91], [7.15, 2.44, 11.52], [1.99, 10.42, 13.59], [1.01, 5.47, 11.16], [12.19, 13.55, 5.25], [12.44, 6.98, 3.08], [14.47, 13.75, 2.47], [1.56, 2.83, 8.98], [4.32, 10.32, 1.24], [6.28, 13.71, 1.67], [14.65, 2.01, 11.92], [8.27, 10.8, 0.96], [14.01, 5.74, 8.26], [4.34, 0.81, 9.7]], "Sb": [[10.38, 8.26, 2.98], [14.5, 4.58, 14.68], [14.08, 5.34, 5.84], [14.88, 1.87, 2.52], [6.82, 0.53, 9.85], [13.29, 2.64, 9.99], [4.41, 2.65, 7.99], [14.52, 13.24, 4.95], [1.44, 5.3, 8.57], [8.67, 13.16, 1.54], [1.8, 3.22, 11.46], [11.69, 4.71, 2.31], [2.7, 2.12, 0.19], [3.78, 8.44, 14.73], [6.24, 11.21, 14.59], [11.98, 13.79, 2.24]], "Se": [[8.56, 14.44, 5.52], [7.06, 2.23, 7.83], [14.46, 4.56, 2.35], [11.07, 1.83, 11.05], [6.09, 8.95, 13.35], [2.26, 4.67, 14.79], [8.34, 11.63, 12.52], [2.63, 2.18, 2.76], [6.2, 5.71, 9.41]], "Te": [[6.25, 0.83, 3.0], [5.19, 8.99, 3.36], [5.12, 8.48, 8.02], [5.46, 6.76, 1.65], [1.6, 7.66, 1.96], [5.81, 11.59, 6.56], [2.92, 13.68, 0.61], [8.85, 4.78, 5.66], [0.9, 11.79, 0.21], [8.19, 5.66, 12.91], [11.05, 9.07, 13.82], [9.65, 8.45, 5.73], [11.54, 14.11, 10.59], [14.78, 8.61, 5.41], [13.43, 0.07, 8.5], [8.67, 12.21, 4.38], [3.18, 13.99, 3.85], [13.42, 10.27, 7.51], [11.64, 1.76, 14.48], [12.5, 2.76, 5.37], [12.97, 9.74, 0.84], [8.25, 4.2, 10.36], [11.23, 10.91, 5.79], [6.18, 7.26, 5.64], [2.5, 8.3, 6.6], [14.96, 7.46, 14.63], [10.57, 6.87, 8.84], [4.46, 5.09, 5.31], [9.83, 14.16, 8.29], [8.86, 1.55, 2.46], [3.84, 13.04, 12.83], [5.52, 5.06, 13.43], [8.51, 2.18, 14.75], [2.86, 0.02, 6.46], [3.53, 9.73, 10.39], [0.2, 0.87, 6.05], [8.5, 14.16, 13.45], [12.94, 7.73, 12.25], [0.98, 13.72, 9.34], [11.94, 13.9, 14.33], [5.76, 0.02, 12.99], [0.0, 13.49, 11.9], [3.52, 11.38, 4.9], [10.28, 2.8, 6.94], [6.15, 14.26, 6.83], [0.62, 10.04, 3.0], [9.11, 11.31, 8.5], [3.7, 12.51, 9.87], [12.11, 11.15, 10.05], [6.71, 3.85, 4.1], [7.01, 11.77, 10.34], [7.9, 7.45, 0.46], [1.24, 9.06, 9.05], [5.74, 3.2, 0.57], [11.33, 5.7, 11.27], [8.44, 8.45, 9.53], [14.4, 10.8, 11.71]]}}, "density": {"method": "The volume that VASP's r²SCAN+rVV10 gave after the learned potential's quench.", "known_error": "It was about 4% under the measured density in 32 chalcogenide glasses and films.", "g_per_cm3": 5.2}, "thermal_conductivity": {"method": "Calculated by the harmonic theory of Allen and Feldman, in r²SCAN+rVV10 without spin, by our plane-wave PAW DFT code. That relaxed the cell's atoms again at its volume, to 0.003 eV/Å, and found its force constants by perturbation theory, at 300 eV and Γ. They were interpolated to 4×4×4 wavevectors. The long-ranged forces of the Born charges are left out in this cell, where the filled and empty levels at that k-point, which may be a defect's, lie within 0.5 eV, and the levels there are smeared by 0.05 eV. A mode's diffusivity sums its couplings to the others by the heat flux, and we gave that sum's delta function a Gaussian's standard deviation of 0.3 meV, which is four spacings of the lower half of the modes. The modes have Bose–Einstein statistics, and the structure is frozen at every temperature. Anharmonicity, the long free paths of sound waves, any electrons' heat and a film's interfaces are left out.", "known_error": "It usually reads low, and it failed its check on changes. For about 35 chalcogenide glasses and films at room temperature, it gave a median of about 0.75 of the measured value, and 0.6 to 1.15 for eight in ten. Most bulk selenides read about 0.7, as did Ge₂Sb₂Te₅, the best-measured film, while one laboratory's films and two Te-rich glasses mostly read high. It followed the changes among bulk Ge–Ga–Se glasses, but among like tellurides it did worse than assuming none. Other temperatures are unchecked, and many such glasses soften or crystallise below 600 K.", "cautions": ["Some of these results are doubtful; see the notes after them."], "at_300_k_w_per_m_k": 0.151, "along_x_y_and_z_at_300_k_w_per_m_k": [0.152, 0.156, 0.145], "by_temperature_w_per_m_k": {"100 K": 0.141, "150 K": 0.147, "200 K": 0.149, "250 K": 0.151, "300 K": 0.151, "400 K": 0.152, "500 K": 0.152, "600 K": 0.152}, "notes_on_the_results": {"cautions": ["In this cell, some interpolated modes away from Γ are imaginary, and are left out."]}}, "run_times": ["r²SCAN+rVV10 relaxation, perturbation theory and Allen–Feldman sums in our DFT code (102 atoms): 3,101 s on 16 vCPUs (AMD EPYC)."]}